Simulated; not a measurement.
{"material": "amorphous SiO₂/largely crystalline HfO₂ with an oxide layer of 50% La and 50% Na", "family": "dipole layers between amorphous silica and largely crystalline hafnia", "design": {"dopant": "Na", "codopant": "La", "share": 50}, "added_cations_1e14_per_cm2": {"La": 3.63, "Na": 3.63}, "method": "Learned potentials made this structure. NEP89 quenched the two films, and PET-MAD relaxed them, and then, with every mass set to 25 u, melted the middle of the stack at 5000 K, held it at 3200 K for 4.5 ps, cooled it to 1400 K in 9 ps and then to 100 K, and relaxed it. r²SCAN at 500 eV (PAW, Γ point, dipole correction) then relaxed it for up to 12 steps, towards 0.12 eV/Å. Atoms tagged 0 stayed where the potentials put them, and those tagged 2 moved as one body. The undoped stacks' and crystalline oxides' values were calculated beforehand in the DFT code, with the same PAW files. A threshold shift is the vacuum step of a blank, which is the same stack with a layer of HfO₂, less this stack's.", "check_against_measurements": "This method missed its check: for six elements, differences between mean shifts were 0.32 V off, where 0.25 was allowed and predicting no change gives 0.44. That supports a large change's direction, and not its size. The other quantities are unchecked. No measured shift was compared for Na.", "limits": "There is no silicon channel, gate metal or fixed charge, and the layer was put at the interface by hand. The potentials have no explicit long-range electrostatics. PET-MAD's energies favour large dipoles more than r²SCAN's do, so it probably exaggerates differences between layers. The slab's free faces can set its gap. The melt's height is fixed by an assumed volume for each oxide, which the added thickness mostly repeats.", "note": "This is one small glass. Its step scatters from glass to glass by 0.6 to 1.2 V, depending on the layer, so only the mean of many is a prediction. A state's shares are as the DFT code divides it among the atoms, and another division would give other shares.", "zero_of_the_shifts": "The blank only adds HfO₂ to HfO₂, which should shift nothing, yet its vacuum step lies 0.26 ± 0.05 V from that of the stack with no layer, for an unknown cause. So the zero of these shifts is unsure by about that much, and those from the blank were mostly more negative than the measured ones.", "threshold_shift_of_all_cells_V": {"mean": -1.167, "standard_error": 0.083, "cells": 125, "mean_from_the_stack_with_no_layer": -0.897}, "r2SCAN": {"vacuum_step_hafnia_less_silica_eV": -0.432, "slab_gap_eV": 4.19, "highest_filled_state_shares": {"Si": 0.0, "O": 0.96, "Hf": 0.04, "Na": 0.0, "La": 0.0}, "lowest_empty_state_shares": {"Si": 0.09, "O": 0.58, "Hf": 0.1, "Na": 0.08, "La": 0.16}, "threshold_shift_V": -1.363, "largest_force_left_eV_per_angstrom": 0.193, "dopants": {"La": {"effective_coordination_number": 4.96, "oxygen_bond_angstrom": 2.408, "share_of_its_oxygens_on_Si": 0.24, "share_of_its_oxygens_on_Hf": 0.71}, "Na": {"effective_coordination_number": 4.48, "oxygen_bond_angstrom": 2.467, "share_of_its_oxygens_on_Si": 0.42, "share_of_its_oxygens_on_Hf": 0.63}}, "Si_O_Si_bridges": 45, "oxygens_on_one_Si": 6, "O_O_bonds": 0}, "structure_from_the_learned_potentials": {"cell_angstrom": [10.5, 10.5, 29.0], "elements": "Si O O Si O O Si O O O O O O O O O O O Si Si O Si O O O O Si Si O O Si O O Si Si O Si O Si Si O O O O Si Si O O O O O O O Si Si O O O Si Si Si O O Si O O O Si O O O Si O O O O Hf O O O O Hf O O O O Hf O O O O O O Hf O Hf O O Hf O O O O Hf Hf Hf Hf Hf O Hf Hf Hf Hf O Hf Hf Hf O Hf O O O O Hf O Hf O O O O O O O O O O Hf O O Hf O Hf O O Na O Na O Na O O O La O O Na O La La La", "tags": "0010011010001101100100001001101110110010011110000110110111001001011101011112112111121122221212222122122211212111212211221112211122121222112221121111111111111111", "positions_angstrom": [[9.808, 4.388, 6.214], [6.827, 3.411, 8.008], [9.843, 7.09, 12.341], [0.954, 9.727, 6.662], [6.502, 7.398, 5.666], [4.962, 6.921, 10.094], [3.05, 4.53, 9.428], [2.878, 5.903, 8.57], [8.523, 7.511, 10.034], [0.759, 0.532, 5.676], [5.803, 4.938, 6.218], [9.678, 7.114, 7.67], [2.456, 6.766, 14.431], [4.237, 1.004, 11.74], [9.866, 4.404, 7.829], [3.06, 8.386, 9.359], [9.428, 1.529, 12.119], [4.779, 7.23, 7.503], [6.358, 0.833, 6.65], [8.608, 0.339, 11.38], [8.28, 4.0, 5.82], [10.03, 7.358, 6.107], [0.396, 3.266, 5.722], [7.738, 0.859, 7.549], [6.139, 4.688, 10.392], [0.888, 8.255, 5.981], [6.811, 3.658, 6.412], [9.965, 7.049, 10.719], [2.117, 10.012, 11.19], [4.859, 0.7, 7.366], [0.034, 4.245, 9.286], [2.599, 7.609, 11.917], [3.826, 8.837, 13.924], [3.263, 0.778, 7.8], [5.843, 3.488, 9.318], [3.556, 4.891, 10.963], [3.914, 7.117, 8.846], [10.159, 9.804, 7.684], [5.783, 1.588, 11.75], [6.037, 6.415, 6.861], [4.265, 3.652, 8.827], [9.088, 8.539, 14.571], [6.026, 2.174, 10.239], [1.615, 3.858, 9.272], [2.442, 8.091, 13.498], [0.844, 1.93, 6.527], [7.196, 6.24, 8.02], [6.655, 10.052, 5.669], [10.175, 5.834, 5.54], [0.144, 3.721, 12.714], [10.321, 5.604, 10.144], [2.39, 1.992, 7.09], [0.597, 8.097, 10.249], [2.808, 0.941, 10.948], [7.415, 8.677, 6.063], [9.143, 9.496, 12.105], [9.941, 3.059, 10.206], [3.162, 1.044, 9.382], [9.21, 0.554, 8.196], [8.287, 7.394, 8.438], [0.112, 2.577, 11.621], [6.299, 2.237, 5.805], [8.869, 8.301, 5.419], [2.101, 8.504, 10.659], [10.222, 1.77, 7.726], [5.458, 6.214, 12.572], [6.984, 0.384, 11.727], [5.036, 5.642, 11.147], [7.6, 8.695, 7.705], [8.946, 0.34, 9.794], [2.43, 9.941, 7.33], [9.888, 8.521, 13.198], [3.281, 1.39, 14.965], [5.819, 0.788, 15.341], [6.042, 7.767, 19.356], [6.232, 8.93, 23.57], [2.802, 4.05, 17.901], [1.068, 0.605, 17.733], [2.734, 8.933, 23.572], [2.976, 7.789, 19.198], [0.712, 8.137, 18.168], [4.343, 9.991, 15.604], [10.127, 1.746, 15.363], [4.479, 6.527, 21.568], [9.764, 0.117, 19.981], [3.907, 4.369, 14.678], [4.477, 2.529, 23.144], [9.731, 6.491, 23.529], [0.981, 9.252, 21.759], [2.731, 3.678, 23.581], [1.655, 3.156, 16.425], [6.228, 1.236, 23.515], [2.441, 0.015, 19.878], [2.731, 10.367, 22.038], [0.973, 1.282, 21.559], [6.233, 10.368, 22.042], [4.477, 1.277, 21.558], [5.638, 8.426, 16.151], [9.732, 10.371, 22.045], [9.732, 8.935, 23.576], [6.195, 5.23, 19.826], [4.482, 9.25, 21.753], [7.981, 1.28, 21.562], [4.483, 7.783, 23.148], [0.845, 1.464, 19.538], [8.06, 1.13, 19.347], [0.978, 2.529, 23.149], [7.837, 6.501, 19.354], [6.226, 3.678, 23.572], [1.135, 6.569, 19.383], [6.411, 9.276, 18.027], [5.002, 2.645, 15.063], [7.984, 7.784, 23.149], [7.815, 0.136, 17.623], [6.229, 5.118, 22.048], [2.73, 5.119, 22.054], [4.49, 6.532, 19.489], [4.369, 10.018, 17.724], [0.982, 7.786, 23.154], [9.729, 1.239, 23.519], [2.783, 5.299, 19.878], [9.738, 5.884, 19.816], [4.478, 5.504, 17.704], [9.731, 5.121, 22.055], [7.984, 6.53, 21.567], [1.438, 1.177, 15.867], [10.129, 5.321, 15.42], [6.426, 10.44, 19.818], [7.982, 4.004, 21.762], [7.985, 9.252, 21.756], [2.372, 2.736, 19.216], [2.731, 6.49, 23.525], [2.311, 9.708, 16.096], [2.727, 1.236, 23.51], [0.98, 4.005, 21.767], [6.234, 6.488, 23.519], [2.366, 9.461, 18.188], [6.86, 2.638, 18.759], [4.476, 4.001, 21.756], [7.979, 2.532, 23.149], [9.728, 3.68, 23.581], [6.159, 4.105, 17.747], [8.134, 7.963, 18.01], [0.977, 6.532, 21.571], [8.166, 0.28, 15.413], [5.951, 2.513, 13.049], [6.356, 8.325, 11.57], [7.901, 5.278, 17.729], [4.514, 1.404, 19.29], [4.458, 2.973, 17.162], [0.97, 8.845, 13.528], [9.714, 2.528, 18.973], [9.764, 7.354, 16.474], [1.64, 1.969, 11.442], [1.152, 5.342, 17.807], [8.31, 3.28, 13.64], [6.598, 3.781, 15.779], [1.524, 4.596, 14.314], [4.853, 6.418, 14.877], [9.682, 3.675, 16.981]]}, "structure_after_r2SCAN": {"cell_angstrom": [10.5, 10.5, 29.0], "elements": "Si O O Si O O Si O O O O O O O O O O O Si Si O Si O O O O Si Si O O Si O O Si Si O Si O Si Si O O O O Si Si O O O O O O O Si Si O O O Si Si Si O O Si O O O Si O O O Si O O O O Hf O O O O Hf O O O O Hf O O O O O O Hf O Hf O O Hf O O O O Hf Hf Hf Hf Hf O Hf Hf Hf Hf O Hf Hf Hf O Hf O O O O Hf O Hf O O O O O O O O O O Hf O O Hf O Hf O O Na O Na O Na O O O La O O Na O La La La", "tags": "0010011010001101100100001001101110110010011110000110110111001001011101011112112111121122221212222122122211212111212211221112211122121222112221121111111111111111", "positions_angstrom": [[9.808, 4.388, 6.214], [6.827, 3.411, 8.008], [9.884, 6.997, 12.282], [0.954, 9.727, 6.662], [6.502, 7.398, 5.666], [4.934, 6.875, 10.105], [3.038, 4.517, 9.412], [2.878, 5.903, 8.57], [8.528, 7.444, 10.018], [0.759, 0.532, 5.676], [5.803, 4.938, 6.218], [9.678, 7.114, 7.67], [2.356, 6.573, 14.3], [4.222, 0.843, 11.665], [9.866, 4.404, 7.829], [3.072, 8.397, 9.33], [9.37, 1.446, 12.039], [4.779, 7.23, 7.503], [6.358, 0.833, 6.65], [8.566, 0.228, 11.345], [8.28, 4.0, 5.82], [10.03, 7.358, 6.107], [0.396, 3.266, 5.722], [7.738, 0.859, 7.549], [6.147, 4.62, 10.39], [0.888, 8.255, 5.981], [6.811, 3.658, 6.412], [9.962, 6.979, 10.666], [2.048, 9.946, 11.133], [4.859, 0.7, 7.366], [0.037, 4.186, 9.271], [2.522, 7.477, 11.787], [3.83, 8.637, 13.66], [3.263, 0.778, 7.8], [5.832, 3.448, 9.304], [3.545, 4.834, 10.945], [3.914, 7.117, 8.846], [10.159, 9.804, 7.684], [5.757, 1.473, 11.639], [6.037, 6.415, 6.861], [4.265, 3.652, 8.827], [9.1, 8.349, 14.499], [5.986, 2.078, 10.14], [1.62, 3.819, 9.231], [2.399, 7.906, 13.395], [0.844, 1.93, 6.527], [7.196, 6.24, 8.02], [6.655, 10.052, 5.669], [10.175, 5.834, 5.54], [0.031, 3.68, 12.565], [10.329, 5.52, 10.145], [2.39, 1.992, 7.09], [0.562, 8.035, 10.125], [2.758, 0.866, 10.927], [7.415, 8.677, 6.063], [9.148, 9.419, 12.078], [9.929, 2.952, 10.105], [3.126, 1.034, 9.37], [9.21, 0.554, 8.196], [8.287, 7.394, 8.438], [0.039, 2.479, 11.548], [6.299, 2.237, 5.805], [8.869, 8.301, 5.419], [2.043, 8.446, 10.583], [10.222, 1.77, 7.726], [5.412, 6.076, 12.573], [6.939, 0.278, 11.655], [5.03, 5.571, 11.123], [7.6, 8.695, 7.705], [8.921, 0.255, 9.762], [2.43, 9.941, 7.33], [9.891, 8.419, 13.13], [3.23, 1.044, 14.748], [5.784, 0.526, 15.047], [5.948, 7.327, 19.077], [6.158, 8.44, 23.245], [2.727, 3.612, 17.599], [0.99, 0.136, 17.42], [2.66, 8.442, 23.247], [2.892, 7.341, 18.885], [0.639, 7.693, 17.854], [4.334, 9.705, 15.378], [10.033, 1.316, 15.117], [4.404, 6.037, 21.242], [9.701, -0.354, 19.647], [3.678, 4.008, 14.538], [4.402, 2.039, 22.818], [9.656, 6.001, 23.203], [0.906, 8.761, 21.433], [2.656, 3.187, 23.256], [1.535, 2.708, 16.183], [6.154, 0.746, 23.189], [2.377, -0.468, 19.561], [2.656, 9.876, 21.713], [0.898, 0.791, 21.234], [6.158, 9.877, 21.716], [4.402, 0.786, 21.233], [5.634, 8.099, 15.876], [9.657, 9.881, 21.719], [9.658, 8.444, 23.251], [6.105, 4.748, 19.474], [4.407, 8.759, 21.427], [7.906, 0.79, 21.237], [4.408, 7.293, 22.823], [0.814, 0.993, 19.232], [8.044, 0.696, 19.032], [0.904, 2.039, 22.823], [7.758, 6.084, 19.082], [6.151, 3.188, 23.246], [1.067, 6.115, 19.044], [6.36, 8.871, 17.779], [4.888, 2.352, 14.819], [7.909, 7.293, 22.824], [7.769, -0.302, 17.331], [6.154, 4.627, 21.722], [2.655, 4.628, 21.729], [4.396, 6.109, 19.18], [4.316, 9.617, 17.459], [0.907, 7.295, 22.828], [9.654, 0.748, 23.194], [2.709, 4.831, 19.537], [9.671, 5.427, 19.459], [4.384, 5.151, 17.359], [9.656, 4.631, 21.73], [7.91, 6.039, 21.241], [1.342, 0.749, 15.57], [9.808, 4.863, 15.173], [6.356, 10.062, 19.509], [7.907, 3.513, 21.436], [7.91, 8.762, 21.431], [2.326, 2.277, 18.9], [2.656, 6.0, 23.2], [2.305, 9.297, 15.795], [2.652, 0.746, 23.184], [0.905, 3.514, 21.441], [6.159, 5.997, 23.194], [2.285, 9.003, 17.858], [7.126, 2.28, 18.145], [4.402, 3.51, 21.431], [7.904, 2.041, 22.823], [9.654, 3.19, 23.256], [6.113, 3.767, 17.47], [8.087, 7.606, 17.858], [0.902, 6.042, 21.246], [8.093, -0.049, 15.123], [5.882, 2.448, 12.894], [5.379, 8.47, 11.948], [7.82, 4.98, 17.389], [4.38, 0.934, 18.98], [4.451, 2.57, 16.958], [0.975, 8.764, 13.422], [9.72, 2.108, 18.764], [9.581, 6.901, 16.266], [1.598, 1.899, 11.434], [1.124, 4.962, 17.416], [8.194, 3.735, 13.499], [6.325, 3.771, 15.433], [1.378, 4.39, 14.232], [4.823, 5.988, 14.878], [9.51, 3.162, 16.752]]}, "run_times": ["melt and quench of 2 cells with the learned potential PET-MAD, 64 runs (160 atoms): 2,275 to 6,032 s each on 4 vCPUs (AMD EPYC, Intel Xeon).", "r²SCAN relaxation, 125 runs (160 atoms): 146 to 963 s each on 16 vCPUs (AMD EPYC, Intel Xeon).", "HSE06 single point, 4 runs (160 atoms): 442 to 851 s each on 16 vCPUs (AMD EPYC, Intel Xeon)."]}